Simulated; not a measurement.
{"material": "amorphous Zr₀.₈Dy₀.₂O₁.₉ on GaN", "family": "amorphous insulators on GaN and silicon carbide", "design": {"channel": "GaN", "host": "Zr", "guest": "Dy", "share": 0.2, "nitrogen": 0}, "what": "one cell of amorphous Zr₀.₈Dy₀.₂O₁.₉", "formula": "Dy6Zr24O57", "method": "Quenched from the melt with the learned potential PET-MAD, which also gave the vibrations, and relaxed with its cell in r²SCAN (our DFT code). The gap with vibrations is from one snapshot, so its difference from the gap at rest is noisy. A gap is at Γ. It passes over one filled level for every 20 anions, and up to as many empty ones that are spread over fewer than ten atoms. The optical permittivity is from r²SCAN in VASP.", "check_against_measurements": {"summary": "Barriers for holes were compared with 18 photoemission values from three groups, mostly of simple oxides on GaN. A change of insulator within one group's values was 0.63 eV off, against 1.03 eV for predicting no change, but among the metal oxides alone it was hardly better than predicting no change. Barriers for electrons failed the same check (1.6 eV off, no better than no change), and oxynitrides, the interface's own dipole and the other properties are unchecked.", "properties": {"barrier for holes": {"bar": "missed, with an error in a change of 0.63 eV, where 0.5 was allowed and predicting no change gives 1.03", "least_change_taken_as_resolved": "0.65 eV"}}, "failed": {"barrier for electrons": "an error in a change of 1.63 eV, against a bar of 0.50 and 1.60 for predicting no change"}}, "known_limit": "Against 12 measured cases on GaN and SiC, ten of this method's conduction edges were within about 0.8 eV, as often high as low. MgO's was about 3 eV too low, and that of an oxide of Al and Ti 1.5 eV too high. So a change in the barrier for electrons between insulators was no better than predicting none. Where our DFT code holds a lanthanide's 4f shell in the core, it uses pslibrary's PAW files with an added f projector. That projector was set by agreement with VASP, so a repeat in VASP isn't wholly independent.", "caveats": ["The learned potential treated Dy as Y. DFT has Dy with its 4f shell in the core, so the edges leave out any 4f levels.", "By our own rule, a cell is partly crystallised if its cations' strongest Bragg peak is over half a perfect crystal's. Glassy ones have 0.15 to 0.4 of it, and some lie between.", "The hybrid's gaps of these glasses can miss those of real films by about 2 eV either way. Silica's is 9.9 eV against a measured 8.9 (Afanas'ev and Stesmans, 2000), and MgO's barriers on GaN are 2.3 eV for holes and 0.1 for electrons, against a measured 1.2 and 2.8 (Supardan and colleagues, 2019)."], "quench_ps": 14.1, "partly_crystallised": true, "density_g_cm3": 6.186, "optical_permittivity_zz": 4.573, "gap_ev": {"r2scan": 4.318, "hse06": 5.402, "dielectric_dependent_pbe0": 5.871, "dielectric_dependent_pbe0_with_vibrations": 5.757}, "cations": {"Dy": {"anions_around": 7.5, "median_bond_angstrom": 2.322}, "Zr": {"anions_around": 6.958, "median_bond_angstrom": 2.163}}, "largest_force_left_ev_angstrom": 0.057, "structure_from_learned_potential": {"lattice_angstrom": [[10.379, 0.0, 0.0], [0.0, 10.379, 0.0], [0.0, 0.0, 10.379]], "sites_fractional": [["O", 0.9256, 0.8045, 0.5904], ["O", 0.2131, 0.8773, 0.1587], ["Zr", 0.9901, 0.7375, 0.2549], ["Dy", 0.767, 0.3517, 0.7209], ["O", 0.9587, 0.248, 0.7612], ["Zr", 0.1129, 0.873, 0.9741], ["Zr", 0.6531, 0.7184, 0.2833], ["O", 0.7788, 0.7057, 0.7645], ["O", 0.6534, 0.2279, 0.5929], ["O", 0.8091, 0.8461, 0.283], ["O", 0.3024, 0.4461, 0.5563], ["O", 0.6881, 0.4573, 0.9241], ["O", 0.2535, 0.9048, 0.7061], ["O", 0.979, 0.6286, 0.4463], ["O", 0.6529, 0.5579, 0.4239], ["Dy", 0.4569, 0.305, 0.5707], ["O", 0.0472, 0.5162, 0.8274], ["O", 0.1021, 0.1875, 0.3847], ["Zr", 0.1662, 0.5288, 0.4366], ["Zr", 0.1279, 0.8596, 0.5416], ["Zr", 0.8725, 0.8991, 0.7671], ["Dy", 0.6858, 0.6798, 0.9602], ["O", 0.9577, 0.0046, 0.9094], ["Zr", 0.8273, 0.9368, 0.4537], ["O", 0.403, 0.2957, 0.7777], ["O", 0.6376, 0.0266, 0.4051], ["O", 0.3215, 0.5222, 0.3053], ["O", 0.074, 0.1122, 0.1417], ["Zr", 0.8466, 0.4915, 0.4003], ["Zr", 0.148, 0.4896, 0.9969], ["O", 0.6821, 0.2135, 0.8608], ["Zr", 0.9719, 0.2549, 0.2403], ["O", 0.5008, 0.3329, 0.0491], ["O", 0.3373, 0.5184, 0.0635], ["Zr", 0.4771, 0.4496, 0.8817], ["Zr", 0.4655, 0.4318, 0.2144], ["Zr", 0.039, 0.1896, 0.9452], ["O", 0.8663, 0.1923, 0.0533], ["Zr", 0.6931, 0.2075, 0.39], ["O", 0.4692, 0.7515, 0.6246], ["O", 0.75, 0.9892, 0.6394], ["O", 0.8542, 0.1008, 0.3206], ["O", 0.2914, 0.7778, 0.9511], ["Zr", 0.639, 0.6415, 0.6153], ["Zr", 0.3011, 0.6948, 0.1883], ["O", 0.0034, 0.021, 0.6011], ["O", 0.0325, 0.4276, 0.3229], ["O", 0.7133, 0.9306, 0.8821], ["O", 0.4545, 0.7963, 0.2797], ["O", 0.8589, 0.2979, 0.4821], ["Dy", 0.4758, 0.9794, 0.0985], ["O", 0.6701, 0.7927, 0.4768], ["Zr", 0.975, 0.6258, 0.6762], ["Zr", 0.3103, 0.0875, 0.7727], ["O", 0.0568, 0.4319, 0.588], ["O", 0.0245, 0.9035, 0.3715], ["O", 0.1134, 0.6393, 0.1183], ["O", 0.1823, 0.7116, 0.3515], ["O", 0.5669, 0.4671, 0.6826], ["O", 0.6403, 0.828, 0.1056], ["O", 0.8157, 0.5264, 0.6068], ["Zr", 0.6156, 0.0651, 0.7639], ["O", 0.1906, 0.3091, 0.9003], ["O", 0.0301, 0.7766, 0.8183], ["O", 0.8309, 0.6127, 0.2388], ["O", 0.773, 0.341, 0.2439], ["Zr", 0.6973, 0.285, 0.0492], ["Dy", 0.4738, 0.9142, 0.477], ["Dy", 0.8084, 0.9834, 0.0995], ["O", 0.6344, 0.1149, 0.1243], ["O", 0.171, 0.6743, 0.6157], ["O", 0.9539, 0.8269, 0.0828], ["O", 0.4588, 0.0706, 0.6331], ["O", 0.5743, 0.5768, 0.1601], ["O", 0.2978, 0.535, 0.818], ["O", 0.5117, 0.6525, 0.8583], ["Zr", 0.0222, 0.2078, 0.5651], ["Zr", 0.1965, 0.0367, 0.2811], ["O", 0.2064, 0.2078, 0.6444], ["Zr", 0.1965, 0.3963, 0.7208], ["O", 0.2668, 0.9551, 0.4501], ["Zr", 0.3345, 0.7246, 0.7685], ["O", 0.1915, 0.0512, 0.9229], ["O", 0.4604, 0.0306, 0.8872], ["O", 0.5228, 0.308, 0.3598], ["O", 0.3673, 0.0898, 0.234], ["O", 0.0342, 0.3599, 0.0763]]}, "structure_after_r2scan": {"lattice_angstrom": [[10.149, -0.082, -0.315], [-0.082, 10.67, 0.228], [-0.315, 0.228, 10.12]], "sites_fractional": [["O", 0.9137, 0.8063, 0.5838], ["O", 0.0928, 0.9105, 0.1529], ["Zr", 0.9914, 0.7474, 0.2335], ["Dy", 0.7828, 0.3642, 0.7209], ["O", 0.98, 0.2605, 0.7571], ["Zr", 0.1174, 0.863, 0.964], ["Zr", 0.6433, 0.7164, 0.27], ["O", 0.7835, 0.6999, 0.7693], ["O", 0.6533, 0.2336, 0.6053], ["O", 0.8127, 0.849, 0.2664], ["O", 0.2949, 0.4514, 0.5755], ["O", 0.7, 0.4476, 0.9212], ["O", 0.268, 0.8986, 0.7403], ["O", 0.9735, 0.6408, 0.4205], ["O", 0.6417, 0.5288, 0.3602], ["Dy", 0.442, 0.3071, 0.573], ["O", 0.0283, 0.5178, 0.8239], ["O", 0.119, 0.1914, 0.401], ["Zr", 0.1754, 0.5465, 0.4383], ["Zr", 0.124, 0.87, 0.5772], ["Zr", 0.8679, 0.8896, 0.7671], ["Dy", 0.7241, 0.6605, 0.9836], ["O", 0.9618, 0.0024, 0.9078], ["Zr", 0.8234, 0.9297, 0.4444], ["O", 0.412, 0.2948, 0.7925], ["O", 0.6403, 0.0258, 0.3894], ["O", 0.3515, 0.5281, 0.3356], ["O", 0.1285, 0.1744, 0.1555], ["Zr", 0.8447, 0.4943, 0.3853], ["Zr", 0.1187, 0.4819, 0.0087], ["O", 0.725, 0.2067, 0.8618], ["Zr", 0.9853, 0.2625, 0.2499], ["O", 0.5236, 0.3463, 0.0646], ["O", 0.3053, 0.4895, 0.0988], ["Zr", 0.4872, 0.4454, 0.882], ["Zr", 0.4855, 0.4379, 0.2349], ["Zr", 0.0445, 0.18, 0.9608], ["O", 0.8862, 0.1556, 0.0934], ["Zr", 0.6946, 0.2052, 0.4091], ["O", 0.4545, 0.7556, 0.6174], ["O", 0.7537, 0.9942, 0.6288], ["O", 0.8808, 0.1145, 0.3926], ["O", 0.3225, 0.7934, 0.9881], ["Zr", 0.6261, 0.6487, 0.6411], ["Zr", 0.3186, 0.6703, 0.1715], ["O", 0.0171, 0.0164, 0.643], ["O", 0.0415, 0.4386, 0.3106], ["O", 0.7072, 0.9302, 0.865], ["O", 0.4553, 0.7917, 0.2709], ["O", 0.8567, 0.3177, 0.4983], ["Dy", 0.471, 0.9615, 0.0874], ["O", 0.6612, 0.7743, 0.4685], ["Zr", 0.9709, 0.6287, 0.6606], ["Zr", 0.3137, 0.0846, 0.773], ["O", 0.0473, 0.4609, 0.5818], ["O", 0.0287, 0.9045, 0.3884], ["O", 0.1197, 0.6666, 0.0767], ["O", 0.1883, 0.7077, 0.3146], ["O", 0.567, 0.4669, 0.6783], ["O", 0.6324, 0.8215, 0.0874], ["O", 0.7981, 0.5448, 0.5846], ["Zr", 0.6246, 0.078, 0.752], ["O", 0.1831, 0.3207, 0.9229], ["O", 0.0475, 0.7822, 0.7939], ["O", 0.8221, 0.6161, 0.2038], ["O", 0.7746, 0.3253, 0.2499], ["Zr", 0.7119, 0.2685, 0.0511], ["Dy", 0.4654, 0.9173, 0.4503], ["Dy", 0.8009, 0.9647, 0.067], ["O", 0.6347, 0.1026, 0.1065], ["O", 0.1743, 0.6829, 0.608], ["O", 0.9071, 0.7868, 0.0208], ["O", 0.4537, 0.082, 0.6248], ["O", 0.5331, 0.6017, 0.1313], ["O", 0.2985, 0.5384, 0.8309], ["O", 0.5338, 0.6491, 0.8405], ["Zr", 0.0119, 0.1906, 0.5675], ["Zr", 0.179, 0.0296, 0.2958], ["O", 0.2071, 0.2187, 0.6517], ["Zr", 0.1795, 0.3957, 0.7305], ["O", 0.26, 0.9615, 0.4788], ["Zr", 0.3499, 0.7215, 0.7805], ["O", 0.2032, 0.0507, 0.9356], ["O", 0.4758, 0.0451, 0.883], ["O", 0.5147, 0.2886, 0.368], ["O", 0.3633, 0.02, 0.255], ["O", 0.9751, 0.3653, 0.0584]]}, "run_times": ["r²SCAN and HSE06 on the channel's crystal in our DFT code (4 atoms): 11 s on 16 vCPUs (Intel Xeon).", "melt, quench and vibrations of the glass with PET-MAD, 6 runs (87 atoms): 857 to 2,019 s each on 4 vCPUs (AMD EPYC, Intel Xeon).", "r²SCAN relaxation of the glass in our DFT code, 6 runs (87 atoms): 115 to 360 s each on 16 vCPUs (AMD EPYC, Intel Xeon).", "levels of the glass in our DFT code, once with HSE06 and twice with dielectric-dependent PBE0, 6 runs (87 atoms): 137 to 393 s each on 16 vCPUs (AMD EPYC, Intel Xeon).", "melt and quench of the insulator on the channel with PET-MAD, 10 runs (293 atoms): 800 to 1,770 s each on 16 vCPUs (AMD EPYC, Intel Xeon).", "r²SCAN relaxation of the stack in our DFT code, 10 runs (383 atoms): 361 to 1,675 s each on 16 vCPUs (AMD EPYC, Intel Xeon)."]}